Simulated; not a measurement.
{"formula": "SrTiO3", "space_group": "Pm-3m", "property": "thermal expansion", "method": {"name": "harmonic phonons by finite displacements in r²SCAN", "program": "Our DFT code for the forces and phonopy 4.13 for the interpolation, with our own scripts for the force constants and sums", "known_error": "In our tests of r²SCAN, 11 of 136 crystals with a measured structure had an imaginary mode, and in 7 crystals whose lowest mode was at 20i to 73i cm⁻¹, VASP's lay within 9 cm⁻¹ of it."}, "notes": ["The remaining notes are on the crystal's structure and ground state.", "The gap in r²SCAN is typically 20 to 30% too narrow, by our tests."], "caution": "Some of these results are doubtful; see the notes after them.", "structure": {"cell": {"a": 3.907}, "sites": [["Sr", "1a", 0, 0, 0], ["Ti", "1b", 0.5, 0.5, 0.5], ["O", "3c", 0, 0.5, 0.5]], "relaxed_in": "r²SCAN", "starting_structure": "a measured one from the Crystallography Open Database"}, "values": {"mean_linear_expansion_at_300_K_1e-6_per_K": null}, "measured": ["The measured linear thermal expansion is 9.9 × 10⁻⁶/K, on heating from room temperature, by x-ray diffraction, on a single-crystal substrate (Sri Gyan et al., arXiv:2211.02033, 2022)."], "ground_state": {"method": "r²SCAN", "program": "our DFT code", "energy_above_hull_meV_per_atom": 0, "magnetic_order": "none"}, "notes_on_the_results": {"notes": ["No expansion was calculated, since the quasi-harmonic approximation needs every phonon to be real.", "There are imaginary modes at 2 of the 6 wavevectors that were calculated. The lowest calculated mode is 86i cm⁻¹ at Γ. It has 67% of its kinetic energy on O and 28% on Ti. O moves furthest. So the crystal would distort at 0 K, unless zero-point motion prevents it. Heat can make such a structure stable, which harmonic phonons can't show."]}, "run_times": {"this_property": ["Our DFT code, r²SCAN single point, 10 runs: from 5 s (5 atoms, 8×8×8 k-mesh) to 72 s (10 atoms, 256 k-points) on 4 vCPUs (Intel Xeon), summing to 5.2 min.", "Our DFT code, r²SCAN single point, 6 runs (20 atoms, 128 k-points): 14 to 23 s each on 16 vCPUs (Intel Xeon), summing to 1.9 min.", "Our DFT code, r²SCAN DFPT permittivity and Born charges with their ground state (5 atoms, 256 k-points, 256-point k-mesh for the field's response in a reduced basis): 34 s on 4 vCPUs (Intel Xeon).", "phonopy, phonon spectrum and thermal properties from given force constants (5 atoms): 3 s on 4 vCPUs (AMD EPYC).", "phonopy, phonon density of states from given force constants (5 atoms): 2 s on 4 vCPUs (AMD EPYC).", "Together these used 53 vCPU-minutes."]}}